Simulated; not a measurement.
{"formula": "Na2Al2Sb3", "space_group": "P2_1/c", "property": "orbital make-up of the electronic states", "method": {"name": "r²SCAN+rVV10, with Löwdin's projections of the states", "program": "our DFT code", "known_error": "In our tests on 61 crystals, our DFT code and VASP agreed within 0.05 eV on a centre and 1 point on a share nine times in ten, but another choice of orbitals often changes a share by 10 to 60% of itself, and typically moves a centre by 0.1 eV, or by 0.3 for an early metal's d and 0.7 for a metal's p."}, "notes": ["Our DFT code projects the states on free atoms' orbitals, made orthogonal by Löwdin's method, and our own script averages over energy, so counts and shares are approximate.", "A shell's centre is the mean energy of the middle 80% of its filled states, over all its element's atoms, and its marks are the means around their 10% and 90% points. Its count includes its share of the bonds, so a formally empty shell has one too.", "Energies are from the valence-band top, and states are counted down to −17 eV. A shell may have gaps between its marks, so its centre is a mean and needn't be a level. Weight in a distant band can pull a mark far out, and the centre too.", "The shares of the highest filled and the lowest empty state are means over any states that are degenerate with them. Those within 0.3 eV can differ, since a flatter band nearby can outweigh that state.", "The rest of the states lies in shells that aren't named, such as most elements' outer s, or in no orbital, as between the atoms. Most metals' empty p shells aren't projected on, so their neighbours' counts and shares take in part of that weight.", "These states are calculated without spin–orbit coupling, which would split Sb 5p.", "The remaining notes are on the crystal's structure and ground state.", "Without spin–orbit coupling, a narrow gap in r²SCAN+rVV10 of a compound of Sb, Te, Hg or Tl can be too wide as well as too narrow.", "With spin–orbit coupling a gap in r²SCAN+rVV10 is usually too narrow, so it needn't be nearer the real one than the gap without."], "caution": "The crystal's structure or ground state is in some doubt; see the notes after the results.", "structure": {"cell": {"a": 14.086, "b": 7.217, "c": 15.299, "beta": 90.36}, "sites": [["Na", "4e", 0.061, 0.059, 0.0994], ["Na", "4e", 0.1489, 0.5636, 0.0214], ["Na", "4e", 0.3646, 0.0464, 0.0121], ["Na", "4e", 0.4202, 0.5385, 0.1135], ["Al", "4e", 0.092, 0.7289, 0.262], ["Al", "4e", 0.1872, 0.2119, 0.3393], ["Al", "4e", 0.3115, 0.735, 0.3324], ["Al", "4e", 0.4056, 0.2093, 0.2715], ["Sb", "4e", 0.0214, 0.0266, 0.3436], ["Sb", "4e", 0.1621, 0.549, 0.4051], ["Sb", "4e", 0.2464, 0.227, 0.1732], ["Sb", "4e", 0.2501, 0.6744, 0.6693], ["Sb", "4e", 0.3428, 0.0476, 0.4194], ["Sb", "4e", 0.4714, 0.5326, 0.3321]], "relaxed_in": "r²SCAN+rVV10", "starting_structure": "a measured one from the Crystallography Open Database"}, "values": {"filled_shells": {"Al 3p": {"electrons_per_atom": 2.0, "centre_eV": null, "lower_mark_eV": null, "upper_mark_eV": -0.8}, "Sb 5s": {"electrons_per_atom": 1.6, "centre_eV": -8.63, "lower_mark_eV": -10.2, "upper_mark_eV": -4.0}, "Sb 5p": {"electrons_per_atom": 3.8, "centre_eV": -1.96, "lower_mark_eV": -4.6, "upper_mark_eV": -0.4}}, "shares_within_0.3_eV_of_the_valence_band_top_percent": {"Sb 5p": 83, "Al 3p": 11, "Sb 5s": 2, "the rest": 4}, "shares_within_0.3_eV_of_the_conduction_band_bottom_percent": {"Sb 5p": 68, "Sb 5s": 9, "Al 3p": 8, "the rest": 15}, "shares_of_the_highest_filled_state_percent": {"Sb 5p": 89, "Al 3p": 8, "Sb 5s": 1, "the rest": 3}, "shares_of_the_lowest_empty_state_percent": {"Sb 5p": 62, "Sb 5s": 12, "Al 3p": 9, "the rest": 17}}, "ground_state": {"method": "r²SCAN+rVV10", "program": "our DFT code", "energy_above_hull_meV_per_atom": 1, "magnetic_order": "none"}, "notes_on_the_results": {"notes": ["Part of Al 3p lies far down, among the s bands, which pull its lower mark down to −9.3 eV, and can pull its centre too, which comes out at −3.74 eV, so neither is given as a value.", "The remaining notes are on the crystal's structure and ground state.", "The ground state's band edges weren't searched for again with spin–orbit coupling, so its gap with that may be too wide."]}, "run_times": {"this_property": ["Our DFT code, r²SCAN+rVV10 single point with density of states (56 atoms, 36 k-points, 128-point k-mesh for the density of states): 9.3 min on 16 vCPUs (AMD EPYC)."]}}